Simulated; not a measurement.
{"formula": "Co2InSnO6", "space_group": "R3", "property": "lattice thermal conductivity", "of": {"temperature_K": 300}, "method": {"name": "the phonons' Boltzmann equation with three-phonon, four-phonon and isotope scattering but none by spins, and wave-like tunnelling between branches, on forces from r²SCAN+U", "program": "The DFT code, phono3py 4.13 and FourPhonon 1.3, with our own scripts for the force constants", "known_error": "In our test of r²SCAN near 300 K on 44 crystals that are bonded in three dimensions, it lay typically 13% above single crystals' measured values and 50% above polycrystals', and one in ten was off by a factor of 2. None of those was a metal or a magnet, or held hydrogen."}, "notes": ["The conductivity is a mean over directions, for the perfect lattice as it is at 0 K, whether or not that survives to this temperature.", "The force constants were fitted to the forces in 142 randomly displaced supercells, with Born charges found by perturbation theory with PBEsol+U, on the crystal as relaxed in that, with a U of 3.32 eV on Co.", "The forces are those of the ferromagnetic state that was calculated, at 0 K. Heat that the spins carry is left out, and so is their scattering of phonons. That scattering would lower the lattice's part, above all where the spins are disordered. In our test at 300 K, MnF₂, MnO and MnTe, and NiO and Fe₂O₃ with a U, came out at 0.7 to 1.4 times their measured conductivities, but Cr₂O₃ at 3.4 times.", "The strongest bonds set the cubic forces' share, which says little of a loosely held atom.", "The carriers' medians are weighted by the heat that each mode carries, and that of the free path needn't be the product of the other two. These medians follow whichever modes still carry the heat, so more scattering can raise them.", "Branches are counted from the lowest at each wavevector.", "The phonons' mesh has 1,089 wavevectors, and a listed mode's share of the heat is that of all its equivalent wavevectors together. The modes nearest Γ also stand for the longer waves that the mesh misses, so their shares, and those of the lowest frequencies, depend on the mesh.", "Tunnelling between branches is in the conductivity, and is left out of the shares of the heat and of the medians.", "The grains' walls are taken to scatter every phonon. The values by axis within one grain include tunnelling.", "The crystal is taken as perfectly ordered, and any mixing of its elements on one kind of site, as in a solid solution, would usually lower the conductivity, and greatly if their masses differ widely.", "An element's sites are numbered in the order in which the structure lists them.", "The heat capacity and the diffusivity too are the vibrations' alone.", "Wavevectors q are in the reciprocal axes of the conventional cell.", "The values leave out spin–orbit coupling.", "The remaining notes are on the crystal's structure and ground state.", "In our tests on oxides, the gap in r²SCAN with a U missed measured ones by 0.5 eV on average, and was about as often too wide as too narrow.", "r²SCAN+U can choose the wrong magnetic order, or give one to a crystal that really has none."], "structure": {"cell": {"a": 5.193, "c": 14.027}, "sites": [["Co", "3a", 0, 0, 0], ["Co", "3a", 0, 0, 0.4822], ["In", "3a", 0, 0, 0.2063], ["Sn", "3a", 0, 0, 0.6926], ["O", "9b", 0.0038, 0.2955, 0.0868], ["O", "9b", 0.0077, 0.6273, 0.2619]], "relaxed_in": "r²SCAN+U (U = 2.3 eV on Co)", "starting_structure": "a calculated one from the Alexandria database"}, "values": {"conductivity_W_per_m_K": 14, "conductivity_by_axis_W_per_m_K": {"a": 14, "b": 14, "c": 13}, "isotopically_pure_conductivity_W_per_m_K": 14, "conductivity_in_100_nm_grains_W_per_m_K": 6.6, "conductivity_by_axis_within_one_100_nm_grain_W_per_m_K": {"a": 6.8, "b": 6.8, "c": 6.3}, "frequency_below_which_heat_is_carried_in_100_nm_grains_cm-1": {"50%": 90, "90%": 174}, "percent_of_heat_by_the_lowest_three_branches_in_100_nm_grains": 81, "lattice_thermal_diffusivity_mm2_per_s": 4.7, "isochoric_heat_capacity_MJ_per_m3_K": 2.87, "heat_carriers": {"median_free_path_nm": 100, "median_speed_km_per_s": 3.3, "median_lifetime_ps": 24, "percent_of_heat_capacity_that_carries_half_the_heat": 0.54}, "frequency_below_which_heat_is_carried_cm-1": {"50%": 64, "90%": 129}, "percent_of_heat_by_frequency_cm-1": {"0 to 40": 21, "40 to 60": 25, "60 to 80": 17, "80 to 100": 16, "100 to 120": 9, "120 to 140": 4, "140 to 160": 2, "160 to 180": 2, "over 180": 4}, "percent_of_heat_by_branch": {"1": 24, "2": 37, "3": 29, "4": 2, "5": 2, "6": 2, "7 to 30": 4}, "modes_that_carry_the_most_heat": [{"branch": 3, "at": "q = (1/11, 0, 0)", "equivalent_wavevectors": 6, "frequency_cm-1": 46, "speed_km_per_s": 6.8, "lifetime_ps": 74, "percent_of_heat": 8.5}, {"branch": 2, "at": "q = (1/11, 0, 0)", "equivalent_wavevectors": 6, "frequency_cm-1": 24, "speed_km_per_s": 3.5, "lifetime_ps": 210, "percent_of_heat": 6.4}, {"branch": 3, "at": "q = (0, 0, 1/3)", "equivalent_wavevectors": 2, "frequency_cm-1": 48, "speed_km_per_s": 5.9, "lifetime_ps": 99, "percent_of_heat": 4.0}, {"branch": 1, "at": "q = (0, 1/11, 1/3)", "equivalent_wavevectors": 6, "frequency_cm-1": 35, "speed_km_per_s": 3.4, "lifetime_ps": 110, "percent_of_heat": 3.4}, {"branch": 2, "at": "q = (1/11, 0, 1/3)", "equivalent_wavevectors": 6, "frequency_cm-1": 36, "speed_km_per_s": 3.3, "lifetime_ps": 110, "percent_of_heat": 3.1}, {"branch": 2, "at": "q = (0, 1/11, 1/3)", "equivalent_wavevectors": 6, "frequency_cm-1": 37, "speed_km_per_s": 3.4, "lifetime_ps": 84, "percent_of_heat": 2.5}, {"branch": 3, "at": "q = (1/11, 0, 1/3)", "equivalent_wavevectors": 6, "frequency_cm-1": 65, "speed_km_per_s": 6.1, "lifetime_ps": 26, "percent_of_heat": 2.5}, {"branch": 1, "at": "q = (1/11, 0, 0)", "equivalent_wavevectors": 6, "frequency_cm-1": 22, "speed_km_per_s": 3.3, "lifetime_ps": 85, "percent_of_heat": 2.3}], "heat_capacity_weighted_anharmonic_linewidth_percent_of_frequency": 1.2, "cubic_forces_at_classical_thermal_displacements_percent_of_harmonic": 15, "four_phonon_percent_of_heat_carrying_phonons_scattering": 4, "tunnelling_percent_of_conductivity": 1}, "ground_state": {"method": "r²SCAN+U", "program": "dft", "energy_above_hull_meV_per_atom": 62, "magnetic_order": "ferromagnetic"}, "notes_on_the_results": {"notes": ["The conductivity would be 4% higher without four-phonon scattering, and unchanged in the relaxation-time approximation.", "Our own correction for the longest sound waves, which phono3py's mesh samples poorly, gives 15% of the conductivity.", "By the fitted force constants, the lowest optical mode at Γ is 150 cm⁻¹, moving the atoms mostly along c, with 44% of its kinetic energy on Co (41% on Co2), 40% on In and 13% on Sn; and the lowest mode of the waves that double the cell, at q = (0, 0, 3/2), is 102 cm⁻¹, moving the atoms mostly perpendicular to c, with 46% of its kinetic energy on Sn, 26% on Co (18% on Co1) and 21% on O (11% on O1). A mode can be low because its atoms are heavy, so these shares needn't show which atom is held most loosely.", "A separate calculation of its harmonic spectrum, by frozen waves, found no imaginary mode at its own wavevectors."]}, "run_times": {"this_property": ["Drawing of randomly displaced supercells: 2 s on 4 vCPUs (AMD EPYC).", "r²SCAN+U single point, 110 runs (spin-polarised): from 14 s (40 atoms, 9 k-points) to 86 s (50 atoms, 6 k-points) on 16 vCPUs, summing to 44 min.", "r²SCAN+U single point, 36 runs (30 atoms, spin-polarised): from 37 s to 4.2 min (both of those: 9 k-points) on 4 vCPUs, summing to 42 min.", "PBEsol+U single point, 5 runs (10 atoms, spin-polarised): from 7 s (4×4×4 k-mesh, light settings) to 38 s (7×7×7 k-mesh) on 4 vCPUs, summing to 1.9 min.", "PBEsol+U search for the lowest filling of the orbitals, 2 runs (10 atoms, spin-polarised, light settings): 8 s (3×3×3 k-mesh) and 21 s (25 k-points) on 4 vCPUs (Intel Xeon).", "PBEsol+U relaxation (10 atoms, 98 k-points, spin-polarised, 8 steps): 49 s on 4 vCPUs (Intel Xeon).", "PBEsol+U single point with band energies, 2 runs (10 atoms, 7×7×7 k-mesh, spin-polarised): 50 s (bands at 25 k-points) and 72 s (bands at 92 k-points) on 4 vCPUs (Intel Xeon).", "PBEsol+U DFPT permittivity and Born charges with their ground state (10 atoms, 162 k-points, 648-point k-mesh for the field's response in a reduced basis, 1,944-point k-mesh for the sum of the electric susceptibility, spin-polarised): 5.0 min on 16 vCPUs (Intel Xeon).", "phono3py and FourPhonon, phonon Boltzmann transport with three-phonon scattering and randomly sampled four-phonon processes, after a fit of force constants to given forces (10 atoms, 1,089 three-phonon q-points): 4.8 min on 16 vCPUs (AMD EPYC).", "Together these used 17 vCPU-hours."]}}